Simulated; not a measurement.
{"formula": "Ca4AgZn", "space_group": "P4/mmm", "property": "optical response and colour of a metal", "method": {"name": "r²SCAN", "program": "dft", "known_error": "In our tests on 21 metals, its reflectance near 633 nm missed the measured one by 4 percentage points in the median, but by 19 to 28 in copper, TiN and AuAl₂, and in an earlier test by 38 in VN."}, "notes": ["The spectrum is that of independent particles, without local fields or spin–orbit coupling. The free electrons' damping isn't calculated, but taken as 0.1 eV. The transitions between bands are smeared by 0.1 eV, and their lifetimes, which would smooth peaks and dips, are left out.", "A reflectance is a flat surface's at normal incidence, and the colour is that of its mirror reflection in daylight. They and ε are means over polarisations. The film is free-standing and has that mean ε, and the sunlight is AM1.5G. The sphere is far smaller than the wavelength, and a value for a range is a mean over photon energy.", "The lowest plasmon is taken as the first energy at which ε₁ rises through zero with an ε₂ under 2, or under 5 if that zero is sharp. The strongest peak of energy loss can lie far higher. Over 8 eV ε₁ often grazes zero, so the plasmon can be many eV wide, and another zero could have counted. Its energy hasn't been tested against measurement."], "structure": {"cell": {"a": 3.714, "c": 13.272}, "sites": [["Ca", "2g", 0, 0, 0.3668], ["Ca", "2h", 0.5, 0.5, 0.1356], ["Ag", "1a", 0, 0, 0], ["Zn", "1d", 0.5, 0.5, 0.5]], "relaxed_in": "r²SCAN", "starting_structure": "a calculated one from the Alexandria database"}, "values": {"unscreened_plasma_energy_of_free_electrons_eV": 4.43, "least_unscreened_plasma_energy_over_polarisations_eV": 4.29, "polarisation_of_plasmon_and_onset": "none, as they are those of the mean ε", "lowest_plasmon_eV": 9.78, "interband_onset_eV": null, "reflectance_percent": {"450 nm": 49, "550 nm": 75, "633 nm": 80, "650 nm": 80}, "permittivity_at_633_nm": {"ε1": -11, "ε2": 5.0}, "interband_ε2": {"0.5 eV": 52, "0.75 eV": 20, "1 eV": 15, "1.25 eV": 16, "1.5 eV": 13, "2 eV": 4.4, "3 eV": 3.0, "5 eV": 3.2}, "plasmonic_quality_−ε1/ε2_at_633_nm": 2.2, "colour_CIELAB": {"L*": 89, "a*": -3, "b*": 19, "C*": 19}, "sunlight_absorbed_by_an_opaque_piece_percent": 27, "daylight_through_a_10_nm_film_percent": 60, "width_of_hyperbolic_range_eV": 0.0, "absorption_of_a_small_sphere_in_water_um2_per_um3": {"400 to 700 nm": 59, "700 to 1350 nm": 5.2}, "mean_interband_ε2_from_800_to_2500_nm": 20}, "ground_state": {"method": "r²SCAN", "program": "dft", "energy_above_hull_meV_per_atom": 20, "magnetic_order": "none"}, "notes_on_the_results": {"notes": ["The free electrons' plasma energy is 4.43 eV (4.3 across c and 4.7 along c). The mean ε₁ first rises through zero at 3.87 eV, but with an ε₂ of 2.8 that is too damped to count as a plasmon. With such a loss a zero counts only if its width is under a fifth of its energy, and this one's width is 2.67 eV. The lowest zero that is sharp, or has little loss, is the plasmon at 9.78 eV.", "Up to 8 eV, the mean ε₂ of the transitions between bands has a local peak of 3.5 at 4.5 eV. It is already over 1 at 0.3 eV, the lowest energy that is looked at, so no onset is given. A clear window, in which it stays under 1 just above the plasmon, is looked for only where the plasmon lies under 5 eV.", "At 633 nm, depending on the polarisation, it reflects 79% across c and 81% along c, a contrast of 2 points.", "Between 0.5 and 5 eV, a small sphere of it in water absorbs with its most prominent peak at 3.12 eV, where its cross-section for each volume is 96 μm² per μm³ and ε is −2.7 + 2.8i for the polarisation that absorbs most. The sphere's plasmon needs ε₁ near −3.5 and a small ε₂.", "From 4.42 eV to 5.17 eV, ε₁ is negative for one polarisation and positive for another, and that is the widest of several such stretches. But to count as hyperbolic it has to be larger in size than ε₂ in both, and no such range is 0.05 eV wide. Within that stretch it comes nearest at 5.08 eV, where ε is −0.60 + 2.9i across c and 0.40 + 3.7i along c."]}, "run_times": {"this_property": ["r²SCAN single point with independent-particle optics (6 atoms, 324 k-points, 162-point k-mesh for the optics, 108 bands, k·p interpolation between the k-points): 51 s on 4 vCPUs (AMD EPYC)."]}}